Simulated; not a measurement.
{"formula": "K2Au2P2Se6", "space_group": "C2/m", "property": "Bader charges", "method": {"name": "r²SCAN+rVV10, with Bader's analysis of the density", "program": "our DFT code", "known_error": "In our tests on over 100 crystals, our DFT code's and VASP's mean charges of an element differed by 0.01 e in the median, and by about 0.3 e at most, in perchlorates, where our DFT code's match a calculation with all the electrons."}, "notes": ["Sites are numbered by element in the order of the structure's list, and are given only where an element's atoms differ by 0.05 e or more.", "A Bader charge is not an oxidation state: in a salt it's usually smaller, and in an alloy it also counts how the atoms share the space.", "Our own script averages the atoms' charges, and gives any maximum of the density on a bond between two like atoms of a non-metal or metalloid to those atoms.", "The values leave out spin–orbit coupling.", "The remaining notes are on the crystal's structure and ground state.", "The gap in r²SCAN+rVV10 is typically 20 to 30% too narrow, by our tests."], "structure": {"cell": {"a": 12.111, "b": 7.197, "c": 8.119, "beta": 115.47}, "sites": [["K", "4i", 0.2, 0, 0.7439], ["Au", "4g", 0, 0.2392, 0], ["P", "4i", 0.4767, 0, 0.3498], ["Se", "4i", 0.2822, 0, 0.1941], ["Se", "8j", 0.0759, 0.2463, 0.3283]], "relaxed_in": "r²SCAN+rVV10", "starting_structure": "a calculated one from the Materials Project"}, "values": {"mean_charges_e": {"K": 0.84, "Au": -0.03, "P": 0.4, "Se": -0.4}, "charges_of_unlike_sites_e": {"Se1": -0.51, "Se2": -0.35}, "mean_basin_volumes_Å3": {"K": 21.6, "Au": 29.1, "P": 14.7, "Se": 31.4}}, "ground_state": {"method": "r²SCAN+rVV10", "program": "our DFT code", "energy_above_hull_meV_per_atom": 0, "magnetic_order": "none"}, "run_times": {"this_property": ["Our DFT code, r²SCAN+rVV10 single point with Bader charges (12 atoms, 135 k-points): 13 s on 16 vCPUs (AMD EPYC)."]}}